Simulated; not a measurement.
{"formula": "IrSF", "space_group": "R3m", "property": "relaxed structure and formation energy", "method": {"name": "r²SCAN+rVV10", "program": "our DFT code", "known_error": "On layered crystals in our tests, it missed measured formation enthalpies by 0.08 eV per atom and volumes by 1.9% on average; but in 131 F-rich crystals, r²SCAN+rVV10, mostly without a U, made every volume smaller than the measured one, by 6% on average. Its competing phases and elements may have used any of our builds. Put on one zero, their energies agreed within 0.13 meV per atom in nine of ten, but about one magnetic run in fifty ended in another state."}, "notes": ["A learned potential took the relaxation's first steps, and DFT finished it. No distortion of lower symmetry was looked for, except any that an order of spins or orbitals brings, so the crystal may be unstable against one.", "The values with spin–orbit coupling rest on a further run, with no atom moved. All the others leave it out. In our tests on six compounds, our DFT code and VASP differed by 0.01 eV per atom on average in the coupling's effect on the formation energy.", "The hull is built from a list of measured and predicted phases of these elements, in the same method. Most of those were relaxed by a learned potential and then loosely by DFT, which in a few left the potential's cell as it was.", "In our tests the cohesive energies of 22 transition metals missed by 0.4 eV per atom on average, and a compound carries its elements' errors in proportion.", "The formation energy is relative to fcc Ir, orthorhombic S₈ and F₂ molecules.", "Our list of phases has no other structure of this formula, so none was compared.", "In our tests on compounds of Rh, Ir, Pd, Pt or Au with oxygen or a halogen, the gap in r²SCAN+rVV10 was typically 30 to 50% narrower than HSE06's, which may itself be too wide.", "With spin–orbit coupling a gap in r²SCAN+rVV10 is usually too narrow, so it needn't be nearer the real one than the gap without."], "structure": {"cell": {"a": 3.341, "c": 14.657}, "sites": [["Ir", "3a", 0, 0, 0], ["S", "3a", 0, 0, 0.2557], ["F", "3a", 0, 0, 0.7481]], "relaxed_in": "r²SCAN+rVV10", "before_relaxation": {"source": "a calculated one from the Alexandria database", "space_group": "R3m", "cell": {"a": 3.368, "c": 16.304}, "sites": [["Ir", "3a", 0, 0, 0], ["S", "3a", 0, 0, 0.2632], ["F", "3a", 0, 0, 0.7432]]}}, "values": {"formation_energy_eV_per_atom": -0.971, "energy_above_hull_meV_per_atom": 31, "cohesive_energy_eV_per_atom": 4.82, "band_gap_eV": 1.47, "gap_is_direct": false, "least_direct_gap_eV": 2.35, "density_g_per_cm3": 8.55, "volume_Å3_per_atom": 15.74, "magnetic_order": "none", "formation_energy_with_spin_orbit_eV_per_atom": -0.956, "band_gap_with_spin_orbit_eV": 1.16, "least_direct_gap_with_spin_orbit_eV": 1.81, "dimensions_of_bonding": 2, "is_polar": true, "nearest_neighbours_Å": {"Ir–S": 2.24, "Ir–F": 2.27}, "neighbours": {"Ir": "3 S at 2.24 Å and 3 F at 2.27 Å [IrS₃F₃ octahedron, angles 84 to 96°]", "S": "3 Ir at 2.24 Å", "F": "3 Ir at 2.27 Å"}, "shortest_distances_of_other_pairs_Å": {"Ir–Ir": 3.34}, "lowest_mixture_of_other_formulas": [{"formula": "Ir2S3", "space_group": "Pbcn", "share_of_atoms": 0.463, "formation_energy_eV_per_atom": -0.517, "structure_is_from": "the Materials Project"}, {"formula": "SF6", "space_group": "C2/m", "share_of_atoms": 0.389, "formation_energy_eV_per_atom": -1.961, "structure_is_from": "the Materials Project"}, {"formula": "Ir", "share_of_atoms": 0.148}], "energy_above_that_mixture_meV_per_atom": 31}, "notes_on_the_results": {"notes": ["Through its 3 S and 3 F, Ir shares edges with 6 Ir.", "The strongest bonds, judged by their lengths, form layers, and the shortest contact between those is S–F at 3.20 Å.", "No moments survive from a start with parallel spins.", "The band gap is indirect, from Γ to a point near k = (0.4, 0.02, 1). The least direct gap lies at a point near k = (0.28, 0, 0.8). Here k is in the reciprocal axes of the conventional cell."]}, "run_times": {"relaxation_and_ground_state": ["The learned potential PET-MAD, first guess at the structure, which DFT may not use (3 atoms): 13 s on 4 vCPUs (AMD EPYC).", "Our DFT code, r²SCAN+rVV10 single point, 2 runs (3 atoms, 196 k-points): 5 s and 7 s (spin-polarised) on 4 vCPUs (AMD EPYC).", "Our DFT code, r²SCAN+rVV10 relaxation, 3 runs (3 atoms): from 6 s (196 k-points, 2 steps) to 12 s (864 k-points, 5 steps) on 4 vCPUs (AMD EPYC), summing to 28 s.", "Our DFT code, r²SCAN+rVV10 single point with band energies, 3 runs (3 atoms, 196 k-points): from 5 s (bands at 12 k-points) to 7 s (bands at 151 k-points) on 4 vCPUs (AMD EPYC), summing to 18 s.", "Our DFT code, r²SCAN+rVV10+SOC single point with band energies, 2 runs (3 atoms, 196 k-points): 7 s (bands at 11 k-points) and 10 s (with a search for the band edges over many further k-points) on 4 vCPUs (AMD EPYC).", "Together these used 5.9 vCPU-minutes."]}}